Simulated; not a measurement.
{"formula": "Cs2BaNp2S7", "space_group": "I4/mmm", "property": "effective masses", "method": {"name": "r²SCAN+rVV10 without spin–orbit coupling or phonons, as the bare bands' conductivity masses, averaged over each edge's carriers at 300 K", "program": "The DFT code and BoltzTraP2 26.3.1"}, "notes": ["A carrier's mass is the harmonic mean over directions.", "The distance to the next band is the least at one k-point, among the states within 0.1 eV of the edge.", "The masses are averaged over magnetic domains.", "The moments are held in their order, which a real crystal may have lost at 300 K. Another order, even of nearly the same energy, can halve or double a heavy mass.", "Values are capped at 50 mₑ. A heavier mass is only rough, and the interpolation's noise can make it far too light.", "In reality an actinide's 5f bands are much changed by spin–orbit coupling and by correlation, which are left out, so the figures for any edge that is made of them are only a rough guide.", "The remaining notes are on the crystal's structure and ground state.", "A partly filled 5f shell has several states in r²SCAN, and a calculation can end in one that is up to 0.1 eV per atom above the lowest, with another gap and another ranking of the magnetic orders.", "The ground state's moments on neptunium are the spins alone, without the orbital moments that spin–orbit coupling brings. The real moments on neptunium, and their order, may be quite different, or they may vanish.", "r²SCAN puts the filled 5f levels of neptunium too high and the empty ones too low, so the real gap may be much wider than r²SCAN's.", "With spin–orbit coupling a gap in r²SCAN+rVV10 is usually too narrow, so it needn't be nearer the real one than the gap without.", "r²SCAN+rVV10 can choose the wrong magnetic order, or give one to a crystal that really has none."], "caution": "Some of these results are doubtful; see the notes after them.", "values": {"electron_mass_mₑ": 15, "electron_masses_by_direction_mₑ": {"in the ab plane": 13, "along c": 22}, "electron_density_of_states_mass_mₑ": 11, "effective_density_of_conduction_states_at_300_K_per_cm3": 9.1e+20, "distance_to_the_next_conduction_band_of_its_spin_eV": 0.0, "hole_mass_mₑ": 4.2, "hole_masses_by_direction_mₑ": {"in the ab plane": 2.8, "along c": "over 50"}, "hole_density_of_states_mass_mₑ": 4.9, "effective_density_of_valence_states_at_300_K_per_cm3": 2.7e+20, "distance_to_the_next_valence_band_of_its_spin_eV": 0.05}, "structure": {"cell": {"a": 5.23, "c": 27.024}, "sites": [["Cs", "4e", 0, 0, 0.1836], ["Ba", "2a", 0, 0, 0], ["Np", "4e", 0, 0, 0.4052], ["S", "2b", 0, 0, 0.5], ["S", "4e", 0, 0, 0.3148], ["S", "8g", 0, 0.5, 0.0854]], "relaxed_in": "r²SCAN+rVV10", "starting_structure": "a calculated one from the Alexandria database"}, "ground_state": {"method": "r²SCAN+rVV10", "program": "dft", "energy_above_hull_meV_per_atom": 70, "magnetic_order": "antiferromagnetic"}, "notes_on_the_results": {"notes": ["Spin–orbit coupling, which is left out, takes much of r²SCAN+rVV10's gap, so the real masses may be far from these, and even several times lighter.", "Holes: 2.77 mₑ in the ab plane and 720 along c, with a harmonic mean of 4.15. Their density-of-states mass, with all bands and valleys, is 4.93 mₑ. At the edge's own wavevector, the next band of its spin lies 0.16 eV lower. Among the states within 0.1 eV of the edge, that vertical distance falls to about 0.05 eV.", "HSE06 puts a band edge in another valley, so the masses may differ from these.", "The gap of these bands, 0.61 eV, is well under HSE06's, 1.27, so their edges may be other states than the real ones, or have other shapes.", "The magnetic cell is twice as large as the crystal's primitive cell. That folds the bands, so the next band can be the same one, brought from another wavevector.", "The remaining notes are on the crystal's structure and ground state.", "In its magnetic order, a distortion strains the crystal by up to 0.5% and shifts atoms by up to 0.02 Å, which is averaged out in the structure that is given."], "on_the_method": {"known_error": "We have no test on magnets or on bands as narrow as its electrons' and holes', whose masses depend strongly on the functional, and whose real carriers often hop as small polarons."}}, "run_times": {"this_property": ["r²SCAN+rVV10 single point with band energies, 6 runs (24 atoms, 60 k-points, spin-polarised): from 1.9 min (bands at 28 k-points) to 4.4 min (bands at 320 k-points) on 16 vCPUs, summing to 20 min.", "BoltzTraP2, band interpolation and Boltzmann transport (24 atoms, 26 bands, 252 irreducible k-points): 5 s on 4 vCPUs (Intel Xeon).", "Together these used 5.4 vCPU-hours."]}}